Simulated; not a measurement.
{"formula": "Ag2CrF8", "space_group": "P-1", "property": "magnetic ground state among collinear orders", "method": {"name": "r²SCAN", "program": "dft", "known_error": "On insulators without a U in our tests, it told rightly whether a magnet has a net moment or is an antiferromagnet in 124 of 135, missed measured ordered moments by 0.4 μB on average, and gave an order to 9 of 22 that really have none. Its competing phases and elements may have used one too. Put on one zero, their energies agreed within 0.13 meV per atom in nine of ten, but about one magnetic run in fifty ended in another state."}, "notes": ["The moments are spins alone, and a site's is that within a sphere whose radius is about 0.4 of its atom's shortest bond.", "A label such as F3 counts that element's sites, in the structure's order."], "caution": "Some of these results are doubtful; see the notes after them.", "structure": {"cell": {"a": 4.219, "b": 5.315, "c": 6.708, "alpha": 68.28, "beta": 90.03, "gamma": 91.8}, "sites": [["Ag", "2i", 0.2291, 0.2916, 0.4131], ["Cr", "1a", 0, 0, 0], ["F", "2i", 0.2525, 0.0986, 0.7564], ["F", "2i", 0.2283, 0.7101, 0.1308], ["F", "2i", 0.2413, 0.2018, 0.1084], ["F", "2i", 0.2692, 0.7044, 0.5711]], "relaxed_in": "r²SCAN", "starting_structure": "a calculated one from the Alexandria database"}, "values": {"magnetic_order": "antiferromagnetic", "kind_of_order_is_decided_in_this_method": true, "net_moment_μB_per_formula_unit": 0.0, "site_moments_μB": {"Ag": [0.35, -0.35], "Cr": [1.41, -1.41], "F3": [0.03, -0.03]}, "list_of_orders": [{"order": "spins opposed in all of the Cr–Cr pairs at 4.24 Å, none at 5.28 Å, all at 6.77 Å and none at 6.81 Å", "energy_meV_per_magnetic_atom": -54}, {"order": "the ground state's order (spins opposed in all of the Cr–Cr pairs at 4.24 Å, all at 5.28 Å, none at 6.77 Å and half at 6.81 Å)", "energy_meV_per_magnetic_atom": -36}, {"order": "spins opposed in all of the Cr–Cr pairs at 4.24 Å, none at 5.28 Å, all at 6.77 Å and all at 6.81 Å", "energy_meV_per_magnetic_atom": -24}, {"order": "spins opposed in none of the Cr–Cr pairs at 4.24 Å, none at 5.28 Å, none at 6.77 Å and all at 6.81 Å", "energy_meV_per_magnetic_atom": -8.6}, {"order": "parallel spins", "energy_meV_per_magnetic_atom": 0}]}, "ground_state": {"method": "r²SCAN", "program": "dft", "energy_above_hull_meV_per_atom": 55}, "notes_on_the_results": {"notes": ["By their coarse meshes of k-points, the list's energies can be several meV off.", "Spins are opposed in all of the Cr–Cr pairs at 4.22 Å and in all at 5.32 Å. The spins form alternating (1 −1 0) layers, 3.3 Å apart. The pairs that F bridges at over 140° are Ag–F–Cr at 3.77 Å (141°), all opposed; Ag–F–Cr at 3.91 Å (144°), all parallel; and Ag–F–Ag at 4.22 Å (174°), all opposed.", "This is the lowest state found from 25 collinear starts. The list's distances and energies, per Cr, are from rougher runs with fewer k-points, on the structure relaxed from parallel spins. With the two compared states relaxed and with the full k-points, this state lies 63 meV per Cr below parallel spins. The order that is lowest in the list ends 0.5 meV per Cr above this one. The list leaves out further states, from −3.5 up.", "Without a U, the gap in r²SCAN of a compound with moments on an open d shell can be several times too narrow."]}}